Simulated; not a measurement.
{"formula": "PrAs", "space_group": "Fm-3m", "property": "Bader charges", "method": {"name": "r²SCAN+rVV10, with Bader's analysis of the density", "program": "our DFT code", "known_error": "In our tests on ten compounds of lanthanides with 4f in the core, our DFT code's charge on the lanthanide was 0.03 to 0.08 e higher than VASP's, and no other element's differed by more."}, "notes": ["A Bader charge is not an oxidation state: in a salt it's usually smaller, and in an alloy it also counts how the atoms share the space.", "Our own script averages the atoms' charges, and gives any maximum of the density on a bond between two like atoms of a non-metal or metalloid to those atoms.", "Electrons between the atoms, as in an electride, count as an atom's unless the density has a maximum there.", "The remaining notes are on the crystal's structure and ground state.", "Pr is calculated as trivalent, with its 4f electrons held in the core, so their moment and levels are left out. Its PAW file is pslibrary's, regenerated with an added f projector that was set by agreement with VASP."], "structure": {"cell": {"a": 6.068}, "sites": [["Pr", "4a", 0, 0, 0], ["As", "4b", 0.5, 0.5, 0.5]], "relaxed_in": "r²SCAN+rVV10", "starting_structure": "a measured one from the Crystallography Open Database"}, "values": {"mean_charges_e": {"Pr": 1.68, "As": -1.68}, "mean_basin_volumes_Å3": {"Pr": 21.3, "As": 34.5}}, "ground_state": {"method": "r²SCAN+rVV10", "program": "our DFT code", "energy_above_hull_meV_per_atom": 0, "magnetic_order_without_4f_moments": "none"}, "run_times": {"this_property": ["Our DFT code, r²SCAN+rVV10 single point with Bader charges (2 atoms, 16×16×16 k-mesh): 7 s on 4 vCPUs (AMD EPYC)."]}}